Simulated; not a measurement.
{"material": "I4₁md NbAs(001) on P6₃/mmc C(0001)", "family": "joints between two conductors", "design": {"substrate": "C P6_3/mmc", "film": "NbAs", "fit": 1}, "method": "One abrupt interface between two stoichiometric slabs in vacuum, at 0 K, with the film strained to the substrate. Indices are on the axes of each space group's standard setting. Each crystal was relaxed beforehand in r²SCAN+rVV10 in VASP. The learned potential PET-MAD ranked its faces and endings, and with D3 chose the arrangement, and but for magnetic metals and some other magnets set the film's thinning and inner displacements and each slab's far face, which DFT holds as they are. On earlier builds of our DFT code (PAW, 480 eV, dipole correction), r²SCAN+rVV10 first relaxed up to 6 Å on each side of the interface, and the same atoms of each slab alone, for up to three pairs of endings. The reported pair is the one that then had the highest work of separation less the cost of its two cuts, which is the potential's less what the bare slabs gain in DFT. The (001) of NbAs is cut with its metal outermost. Wherever its bare slab's outer plane isn't yet wholly of As, the method starts that slab again with its outer bilayer slid and turned over, so that each Nb lies over an atom of As in the next bilayer, and each As over one of Nb. The film is then joined to the substrate again. PET-MAD, with D3, tries 48 placings of the two relaxed slabs as rigid bodies, and r²SCAN+rVV10 relaxes the best. That cell ends 0.56 J/m² below the first, so it's reported, and its positions from the learned potential are that placing's. In the reported joined cell, NbAs's outer plane is wholly of As. The other bare slab is the search's own, and may not be its lowest.", "check_against_measurements": {"summary": "The works were compared with published values for 30 pairs. The 6 pairs of solid elements, whose values rest on estimated surface energies, were 0.27 J/m² off (root mean square), but the 24 of a metal on a carbide, nitride or boride, mostly measured as liquid drops and then raised by 28% (the median by which the solid metals' calculated surface energies exceed their liquids' measured surface tensions), were 1.3 J/m² too high on average, and their differences hardly beat predicting none (1.15 against 1.26 J/m²). The work functions of 41 faces, nearly all of elements, were 0.31 eV off, and 0.11 eV too low on average. Works between other compounds, and the distance, are unchecked. About a fifth of the library was added after this comparison: most of its magnets, ordered alloys and semimetals, every crystal of over 24 atoms, and those with Pr, Nd or a noble gas.", "properties": {"work of separation": {"bar": "missed, with an error in a change of 1.18 J/m², against a bar of 0.45 and 1.44 for predicting no change", "least_change_taken_as_resolved": "1.45 J/m²"}, "contact potential": {"bar": "missed, with an error in a change of 0.41 eV, against a bar of 0.30 and 0.82 for predicting no change", "least_change_taken_as_resolved": "0.45 eV"}}}, "warnings": ["Nothing tests how far the two crystals would react in time, or whether this interface could be grown. Other faces, endings or oxygen contents can give very different values."], "caution": "Some of these results are doubtful; see the notes after them.", "substrate": {"formula": "C", "space_group": "P6_3/mmc", "lattice_lengths_A": [2.456, 2.456, 6.64], "face": "(0001)", "cells_in_the_ending": 1, "outer_planes_before_relaxing": "C₂, C₂ at 3.3 Å", "bare_work_function_eV": 4.3}, "film": {"formula": "NbAs", "space_group": "I4_1md", "lattice_lengths_A": [3.454, 3.454, 11.718], "face": "(001)", "cells_in_the_ending": 1, "outer_planes_before_relaxing": "Nb, As at 1.0 Å, Nb at 2.9 Å", "on_the_relaxed_bare_face": "each element's outermost atom lies at a depth of 0.0 Å for As and 1.0 Å for Nb", "note": "The lattice lengths are the unstrained crystal's, and the bare levels the strained film's.", "bare_work_function_eV": 4.47}, "fit": "7 cells of NbAs(001) on 16 of C(0001), with [1-10] along [11-20], in 83.6 Å² and 184 atoms; the film is strained by +0.6% and −0.5% in the plane and +0.1% along its normal", "values": {"work_of_separation_J_per_m2": 0.38, "shortest_distance_across_A": 3.44, "contact_potential_eV": 0.17}, "standard_errors": {"contact_potential_eV": 0.12}, "definitions": {"work_of_separation_J_per_m2": "The energy to part the interface into two relaxed slabs, with the film still strained.", "shortest_distance_across_A": "The shortest distance between an atom of the substrate and one of the film.", "contact_potential_eV": "The film's work function less the substrate's, on the bare faces that join.", "standard_errors": "Rough allowances for a field in a slab, charge in r²SCAN's bands or a semimetal's gap on the k-mesh. They aren't statistical, and leave out the method's own error."}, "search": ["the learned potential PET-MAD, with D3's dispersion, relaxed 32 placings, and has a work of separation of 1.14 J/m² for the first joined cell, against its own bare slabs", "C ends, before relaxing and in one cell of its face, in C₂, C₂ at 3.3 Å", "NbAs ends, before relaxing and in one cell of its face, in Nb, As at 1.0 Å, Nb at 2.9 Å"], "other_endings": [], "bonding": "shortest distance across 3.44 Å (As–C, the film's atom first); contacts within 1.17 times their covalent radii and 0.7 Å of both atoms' shortest: none", "structure": {"cell_A": [[-4.912, 0.0, 0.0], [-2.456, -17.016, 0.0], [0.0, 0.0, 38.4]], "symbols": "C C C C C C C C C C C C C C C C C C C C C C C C C C C C C C C C C C C C C C C C C C C C C C C C C C C C C C C C C C C C C C C C C C C C C C C C C C C C C C C C C C C C C C C C C C C C C C C C C C C C C C C C C C C C C C C C C C C C C C C C C C C C C C C C As Nb As Nb As Nb As Nb As Nb As Nb As Nb As Nb As Nb As Nb As Nb As Nb As Nb As Nb As Nb As Nb As Nb As Nb As Nb As Nb As Nb As Nb As Nb As Nb As Nb As Nb As Nb As Nb", "substrate_atoms": 128, "positions_from_the_learned_potential_A": [[-6.16, -14.89, 7.59], [-6.16, -13.48, 7.59], [-6.15, -14.89, 11.09], [-4.92, -14.18, 11.1], [-6.15, -14.92, 14.49], [-6.14, -13.5, 14.49], [-6.11, -14.88, 17.88], [-4.88, -14.17, 17.88], [-3.7, -14.89, 7.59], [-3.7, -13.48, 7.59], [-3.69, -14.89, 11.09], [-2.46, -14.18, 11.1], [-3.69, -14.92, 14.49], [-3.69, -13.5, 14.49], [-3.65, -14.88, 17.88], [-2.42, -14.17, 17.88], [-4.93, -12.77, 7.59], [-4.93, -11.35, 7.59], [-4.92, -12.76, 11.09], [-3.69, -12.06, 11.1], [-4.92, -12.79, 14.49], [-4.92, -11.37, 14.49], [-4.87, -12.75, 17.88], [-3.65, -12.05, 17.88], [-6.16, -10.64, 7.59], [-6.16, -9.22, 7.59], [-6.15, -10.64, 11.09], [-4.92, -9.93, 11.1], [-6.14, -10.66, 14.49], [-6.14, -9.24, 14.49], [-6.1, -10.62, 17.88], [-4.88, -9.91, 17.88], [-2.48, -12.77, 7.59], [-2.48, -11.35, 7.59], [-2.46, -12.76, 11.09], [-6.15, -12.06, 11.1], [-2.46, -12.79, 14.49], [-2.46, -11.37, 14.49], [-2.42, -12.75, 17.88], [-6.1, -12.05, 17.88], [-3.7, -10.64, 7.59], [-3.7, -9.22, 7.59], [-3.69, -10.64, 11.09], [-2.46, -9.93, 11.1], [-3.69, -10.67, 14.49], [-3.69, -9.25, 14.49], [-3.65, -10.63, 17.89], [-2.42, -9.92, 17.88], [-4.93, -8.51, 7.59], [-4.93, -7.09, 7.59], [-4.92, -8.51, 11.09], [-3.69, -7.8, 11.1], [-4.91, -8.54, 14.49], [-4.91, -7.12, 14.49], [-4.87, -8.5, 17.88], [-3.65, -7.79, 17.89], [-2.48, -8.51, 7.59], [-2.48, -7.09, 7.59], [-2.46, -8.51, 11.09], [-1.23, -7.8, 11.1], [-2.46, -8.54, 14.49], [-2.46, -7.12, 14.49], [-2.42, -8.49, 17.88], [-1.19, -7.79, 17.88], [-3.7, -6.39, 7.59], [-3.7, -4.97, 7.59], [-3.69, -6.38, 11.09], [-2.46, -5.67, 11.1], [-3.68, -6.41, 14.49], [-3.69, -4.99, 14.49], [-3.65, -6.37, 17.89], [-2.42, -5.66, 17.88], [-4.93, -4.26, 7.59], [-4.93, -2.84, 7.59], [-4.92, -4.26, 11.09], [-3.69, -3.55, 11.1], [-4.91, -4.28, 14.49], [-4.91, -2.86, 14.49], [-4.88, -4.24, 17.88], [-3.65, -3.54, 17.88], [-1.25, -6.39, 7.59], [-1.25, -4.97, 7.59], [-1.23, -6.38, 11.09], [-4.92, -5.67, 11.1], [-1.23, -6.41, 14.49], [-1.23, -4.99, 14.49], [-1.19, -6.37, 17.88], [-4.88, -5.66, 17.88], [-2.48, -4.26, 7.59], [-2.48, -2.84, 7.59], [-2.46, -4.26, 11.09], [-1.23, -3.55, 11.1], [-2.46, -4.29, 14.49], [-2.46, -2.87, 14.49], [-2.42, -4.24, 17.88], [-1.19, -3.53, 17.88], [-3.7, -2.13, 7.59], [-3.7, -0.71, 7.59], [-3.69, -2.13, 11.09], [-2.46, -1.42, 11.1], [-3.68, -2.16, 14.49], [-3.69, -0.74, 14.49], [-3.65, -2.12, 17.88], [-2.42, -1.41, 17.88], [-1.25, -2.13, 7.59], [-1.25, -0.71, 7.59], [-1.23, -2.13, 11.09], [-4.92, -1.42, 11.1], [-1.23, -2.16, 14.49], [-1.23, -0.74, 14.49], [-1.2, -2.11, 17.88], [-4.88, -1.41, 17.88], [-2.48, -0.0, 7.59], [-4.93, -15.6, 7.59], [-2.46, -0.0, 11.09], [-3.69, -16.31, 11.1], [-2.46, -0.03, 14.49], [-4.92, -15.63, 14.49], [-4.88, -17.0, 17.88], [-3.65, -16.3, 17.88], [-0.02, -0.0, 7.59], [-2.48, -15.6, 7.59], [-0.01, -0.0, 11.09], [-6.15, -16.31, 11.1], [-4.91, -0.03, 14.49], [-2.46, -15.63, 14.49], [-7.33, -17.0, 17.88], [-6.1, -16.3, 17.88], [-4.12, -4.88, 30.81], [-1.67, -4.88, 29.88], [-5.35, -6.09, 27.89], [-5.35, -3.66, 26.91], [-1.67, -4.88, 24.98], [-4.12, -4.88, 24.02], [-4.12, -0.02, 21.22], [-4.13, -7.31, 22.23], [-1.67, -2.44, 30.81], [-4.12, -2.45, 29.88], [-2.9, -3.66, 27.89], [-2.9, -1.23, 26.91], [-4.12, -2.45, 24.98], [-1.67, -2.45, 24.02], [-4.13, -9.74, 21.22], [-4.13, -2.45, 22.23], [-4.12, -14.6, 30.81], [-6.58, -14.6, 29.88], [-5.35, -15.82, 27.89], [-5.35, -13.39, 26.91], [-6.58, -14.6, 24.98], [-4.12, -14.6, 24.02], [-1.67, -7.31, 21.22], [-1.67, -9.74, 22.23], [-4.12, -0.01, 30.81], [-1.67, -0.01, 29.88], [-0.44, -1.23, 27.89], [-2.9, -15.82, 26.91], [-1.67, -0.02, 24.98], [-4.12, -0.02, 24.02], [-1.67, -2.45, 21.22], [-4.13, -12.17, 22.23], [-4.12, -9.74, 30.81], [-1.67, -9.74, 29.88], [-5.35, -10.95, 27.89], [-5.35, -8.52, 26.91], [-1.67, -9.74, 24.98], [-4.12, -9.74, 24.02], [-4.13, -4.88, 21.22], [-1.67, -0.02, 22.23], [-6.58, -12.17, 30.81], [-4.12, -12.17, 29.88], [-2.9, -13.38, 27.89], [-2.9, -10.96, 26.91], [-4.12, -12.17, 24.98], [-6.58, -12.17, 24.02], [-6.58, -12.17, 21.22], [-6.58, -14.6, 22.23], [-1.67, -7.31, 30.81], [-4.12, -7.31, 29.88], [-2.9, -8.52, 27.89], [-2.9, -6.09, 26.91], [-4.12, -7.31, 24.98], [-1.67, -7.31, 24.02], [-4.13, -14.6, 21.22], [-1.67, -4.88, 22.23]], "relaxed_positions_A": [[-6.16, -14.89, 7.59], [-6.16, -13.48, 7.59], [-6.15, -14.89, 11.09], [-4.92, -14.18, 11.1], [-6.14, -14.93, 14.47], [-6.14, -13.51, 14.47], [-6.1, -14.88, 17.83], [-4.87, -14.18, 17.83], [-3.7, -14.89, 7.59], [-3.7, -13.48, 7.59], [-3.69, -14.89, 11.09], [-2.46, -14.18, 11.1], [-3.69, -14.93, 14.47], [-3.69, -13.51, 14.47], [-3.64, -14.88, 17.83], [-2.41, -14.17, 17.83], [-4.93, -12.77, 7.59], [-4.93, -11.35, 7.59], [-4.92, -12.76, 11.09], [-3.69, -12.06, 11.1], [-4.91, -12.8, 14.48], [-4.91, -11.38, 14.48], [-4.87, -12.76, 17.83], [-3.64, -12.05, 17.84], [-6.16, -10.64, 7.59], [-6.16, -9.22, 7.59], [-6.15, -10.64, 11.09], [-4.92, -9.93, 11.1], [-6.14, -10.68, 14.48], [-6.14, -9.26, 14.48], [-6.1, -10.63, 17.84], [-4.87, -9.92, 17.84], [-2.48, -12.77, 7.59], [-2.48, -11.35, 7.59], [-2.46, -12.76, 11.09], [-6.15, -12.06, 11.1], [-2.46, -12.8, 14.47], [-2.46, -11.38, 14.48], [-2.42, -12.75, 17.83], [-6.1, -12.05, 17.83], [-3.7, -10.64, 7.59], [-3.7, -9.22, 7.59], [-3.69, -10.64, 11.09], [-2.46, -9.93, 11.1], [-3.69, -10.67, 14.48], [-3.68, -9.25, 14.48], [-3.64, -10.63, 17.84], [-2.41, -9.92, 17.84], [-4.93, -8.51, 7.59], [-4.93, -7.09, 7.59], [-4.92, -8.51, 11.09], [-3.69, -7.8, 11.1], [-4.91, -8.55, 14.48], [-4.91, -7.13, 14.48], [-4.87, -8.5, 17.85], [-3.64, -7.79, 17.86], [-2.48, -8.51, 7.59], [-2.48, -7.09, 7.59], [-2.46, -8.51, 11.09], [-1.23, -7.8, 11.1], [-2.46, -8.55, 14.48], [-2.45, -7.13, 14.48], [-2.41, -8.5, 17.85], [-1.19, -7.79, 17.85], [-3.7, -6.39, 7.59], [-3.7, -4.97, 7.59], [-3.69, -6.38, 11.09], [-2.46, -5.67, 11.1], [-3.68, -6.42, 14.48], [-3.68, -5.0, 14.48], [-3.65, -6.37, 17.86], [-2.42, -5.66, 17.86], [-4.93, -4.26, 7.59], [-4.93, -2.84, 7.59], [-4.92, -4.26, 11.09], [-3.69, -3.55, 11.1], [-4.91, -4.29, 14.48], [-4.91, -2.87, 14.48], [-4.88, -4.24, 17.85], [-3.65, -3.54, 17.86], [-1.25, -6.39, 7.59], [-1.25, -4.97, 7.59], [-1.23, -6.38, 11.09], [-4.92, -5.67, 11.1], [-1.23, -6.42, 14.48], [-1.23, -5.0, 14.48], [-1.19, -6.37, 17.85], [-4.87, -5.66, 17.85], [-2.48, -4.26, 7.59], [-2.48, -2.84, 7.59], [-2.46, -4.26, 11.09], [-1.23, -3.55, 11.1], [-2.46, -4.29, 14.48], [-2.46, -2.87, 14.48], [-2.42, -4.24, 17.86], [-1.19, -3.54, 17.85], [-3.7, -2.13, 7.59], [-3.7, -0.71, 7.59], [-3.69, -2.13, 11.09], [-2.46, -1.42, 11.1], [-3.68, -2.17, 14.47], [-3.69, -0.75, 14.47], [-3.65, -2.12, 17.85], [-2.42, -1.41, 17.84], [-1.25, -2.13, 7.59], [-1.25, -0.71, 7.59], [-1.23, -2.13, 11.09], [-4.92, -1.42, 11.1], [-1.23, -2.17, 14.48], [-1.23, -0.75, 14.47], [-1.19, -2.12, 17.84], [-4.88, -1.41, 17.85], [-2.48, -0.0, 7.59], [-4.93, -15.6, 7.59], [-2.46, -0.0, 11.09], [-3.69, -16.31, 11.1], [-2.46, -0.04, 14.47], [-4.92, -15.64, 14.47], [-4.88, -17.01, 17.84], [-3.65, -16.3, 17.84], [-0.02, -0.0, 7.59], [-2.48, -15.6, 7.59], [-0.01, -0.0, 11.09], [-6.15, -16.31, 11.1], [-4.91, -0.04, 14.47], [-2.46, -15.64, 14.47], [-7.33, -17.01, 17.84], [-6.1, -16.3, 17.83], [-4.12, -4.88, 30.81], [-1.67, -4.88, 29.89], [-5.35, -6.1, 27.89], [-5.35, -3.67, 26.92], [-1.67, -4.88, 24.99], [-4.12, -4.88, 24.03], [-4.12, -0.02, 21.24], [-4.12, -7.31, 22.24], [-1.66, -2.45, 30.81], [-4.12, -2.45, 29.89], [-2.89, -3.67, 27.89], [-2.89, -1.24, 26.92], [-4.12, -2.45, 24.99], [-1.67, -2.45, 24.03], [-4.12, -9.74, 21.24], [-4.12, -2.45, 22.24], [-4.12, -14.6, 30.81], [-6.58, -14.6, 29.89], [-5.35, -15.82, 27.89], [-5.35, -13.39, 26.92], [-6.58, -14.61, 24.99], [-4.12, -14.61, 24.03], [-1.67, -7.31, 21.24], [-1.67, -9.75, 22.24], [-4.12, -0.02, 30.81], [-1.67, -0.02, 29.89], [-0.44, -1.24, 27.89], [-2.89, -15.82, 26.92], [-1.67, -0.02, 24.99], [-4.12, -0.02, 24.03], [-1.67, -2.45, 21.24], [-4.12, -12.18, 22.24], [-4.12, -9.74, 30.81], [-1.67, -9.74, 29.89], [-5.35, -10.96, 27.89], [-5.35, -8.53, 26.92], [-1.67, -9.74, 24.99], [-4.12, -9.75, 24.03], [-4.12, -4.88, 21.24], [-1.67, -0.02, 22.24], [-6.58, -12.17, 30.81], [-4.12, -12.17, 29.89], [-2.89, -13.39, 27.89], [-2.89, -10.96, 26.92], [-4.12, -12.18, 24.99], [-6.58, -12.18, 24.03], [-6.58, -12.18, 21.24], [-6.58, -14.61, 22.24], [-1.66, -7.31, 30.81], [-4.12, -7.31, 29.89], [-2.89, -8.53, 27.89], [-2.89, -6.1, 26.92], [-4.12, -7.31, 24.99], [-1.67, -7.31, 24.03], [-4.12, -14.61, 21.24], [-1.67, -4.88, 22.24]], "largest_force_eV_per_A": 0.112}, "notes_on_the_results": {"warnings": ["C has few states at its Fermi level, which its faces, strain or doping can therefore move, and it's calculated without spin–orbit coupling. On this k-mesh its slab shows a gap of 0.24 eV, within which that level is unsure, and the standard errors allow half of it.", "The joined cell has rearranged, moving an atom of Nb in NbAs by 2.1 Å, and another search could end elsewhere.", "Alone, the slab of NbAs has rearranged, moving an atom of Nb by 2.1 Å, much as in the joined cell. Its bare levels are that slab's, and the work is measured against it.", "The new slab is one more start, and not a search of the face's reconstructions, and the second joined cell is one more placing. A lower joined cell would have a higher work, and could have another line-up and dipole. The comparison with measurements had each search's own bare slabs and joined cell, so it doesn't test a work that is found this way."]}, "run_times": ["structure search with the learned potential PET-MAD and D3 (184 atoms): 808 s on 16 vCPUs (AMD EPYC).", "r²SCAN+rVV10 relaxation of a slab in our DFT code, 4 runs (56 to 184 atoms): 189 to 1,549 s each on 16 vCPUs (AMD EPYC, Intel Xeon).", "r²SCAN+rVV10 single point of a slab in our DFT code (184 atoms): 406 s on 60 vCPUs (Intel Xeon).", "r²SCAN+rVV10 single point of a slab in our DFT code, 2 runs (56 to 128 atoms): 112 to 168 s each on 16 vCPUs (AMD EPYC).", "r²SCAN+rVV10 single point of a slab in our DFT code, 2 runs (184 atoms): 139 to 275 s each on 32 vCPUs (AMD EPYC).", "r²SCAN+rVV10 single point of a slab in our DFT code, 3 runs (56 to 128 atoms): 54 to 287 s each on 16 vCPUs (AMD EPYC).", "r²SCAN+rVV10 relaxation of a slab in our DFT code (56 atoms): 160 s on 8 vCPUs (AMD EPYC).", "search of a film's placings with the learned potential PET-MAD and D3 (184 atoms): 165 s on 16 vCPUs (AMD EPYC).", "r²SCAN+rVV10 relaxation of a slab in our DFT code (184 atoms): 253 s on 16 vCPUs (AMD EPYC)."]}